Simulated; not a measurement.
{"formula": "NaGa2PaBr8", "space_group": "P2/m", "property": "effective masses", "method": {"name": "r²SCAN+rVV10 without spin–orbit coupling or phonons, as the bare bands' conductivity masses, averaged over each edge's carriers at 300 K", "program": "The DFT code and BoltzTraP2 26.3.1"}, "notes": ["A carrier's mass is the harmonic mean over directions.", "The distance to the next band is the least at one k-point, among the states within 0.1 eV of the edge.", "A density-of-states mass gives the effective density of states at 300 K, and can lie under the conductivity mass where a band isn't parabolic.", "Values are capped at 50 mₑ. A heavier mass is only rough, and the interpolation's noise can make it far too light.", "In reality an actinide's 5f bands are much changed by spin–orbit coupling and by correlation, which are left out, so the figures for any edge that is made of them are only a rough guide.", "Coordinates of k are in the reciprocal axes of the conventional cell.", "The remaining notes are on the crystal's structure and ground state.", "Few compounds of Pa have been made, so a missing competing phase is likelier than usual.", "Where empty 5f levels set the gap, that in r²SCAN+rVV10 can be far narrower than a hybrid functional's, and we haven't tested it against measurement.", "With spin–orbit coupling a gap in r²SCAN+rVV10 is usually too narrow, so it needn't be nearer the real one than the gap without."], "caution": "Some of these results are doubtful; see the notes after them.", "values": {"electron_mass_mₑ": "over 50", "electron_masses_by_direction_mₑ": {"at 3° from the normal to the bc plane": "over 50", "at 3° from c": "over 50", "along b": "over 50"}, "electron_mass_within_layers_mₑ": "over 50", "electron_density_of_states_mass_mₑ": 28, "effective_density_of_conduction_states_at_300_K_per_cm3": 3.7e+21, "conduction_bottom_at": "zone-boundary point k = (0.5, 0, −0.5)", "distance_to_the_next_conduction_band_eV": 0.18, "hole_mass_mₑ": 2.0, "hole_masses_by_direction_mₑ": {"at 3° from the normal to the ab plane": 1.2, "at 3° from a": 1.9, "along b": 6.7}, "hole_mass_within_layers_mₑ": 2.3, "hole_density_of_states_mass_mₑ": 2.0, "effective_density_of_valence_states_at_300_K_per_cm3": 7.1e+19, "valence_top_at": "zone-boundary point k = (0.5, 0, 0)", "distance_to_the_next_valence_band_eV": 0.25}, "structure": {"cell": {"a": 6.723, "b": 8.506, "c": 7.112, "beta": 91.56}, "sites": [["Na", "1a", 0, 0, 0], ["Ga", "2l", 0.5, 0.2267, 0.5], ["Pa", "1b", 0, 0.5, 0], ["Br", "2m", 0.258, 0, 0.3422], ["Br", "2n", 0.2064, 0.5, 0.3274], ["Br", "4o", 0.2438, 0.2704, 0.8657]], "relaxed_in": "r²SCAN+rVV10", "starting_structure": "a calculated one from the Alexandria database"}, "ground_state": {"method": "r²SCAN+rVV10", "program": "dft", "energy_above_hull_meV_per_atom": 111, "magnetic_order": "none"}, "notes_on_the_results": {"notes": ["The conduction band comes within 0.02 eV of its bottom at the zone-boundary point k = (0.5, 0, 0) too.", "Electrons, whose edge lies at the zone-boundary point k = (0.5, 0, −0.5): 590 mₑ at 3° from the normal to the bc plane, 2000 at 3° from c and 3400 along b, with a harmonic mean of 1200. Within the layers the mass runs from 880 mₑ along [101] to 3400 along b, with a harmonic mean of 1400. Their band comes within 0.02 eV of that edge at the zone-boundary point k = (0.5, 0, 0), where the gap counts as direct. Their density-of-states mass, with all bands and valleys, is 27.9 mₑ. At the edge's own wavevector, the next band lies 0.21 eV higher. Among the states within 0.1 eV of the edge, that vertical distance falls to about 0.18 eV.", "The gap of these bands, 0.64 eV, is well under HSE06's with spin–orbit coupling, 1.33, so their edges may be other states than the real ones, or have other shapes."], "on_the_method": {"known_error": "We have no test on bands as narrow as its electrons', whose masses depend strongly on the functional, and whose real carriers often hop as small polarons."}}, "run_times": {"this_property": ["r²SCAN+rVV10 single point with band energies, 5 runs (12 atoms, 60 k-points): from 8 s (bands at 167 k-points) to 33 s (bands at 320 k-points) on 16 vCPUs, summing to 94 s.", "BoltzTraP2, band interpolation and Boltzmann transport (12 atoms, 7 bands, 191 irreducible k-points): 7 s on 4 vCPUs (Intel Xeon).", "Together these used 26 vCPU-minutes."]}}